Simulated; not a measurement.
{"formula": "CdBr", "space_group": "C2/m", "property": "relaxed structure and formation energy", "method": {"name": "r²SCAN+rVV10", "program": "dft", "known_error": "On layered crystals in our tests, it missed measured formation enthalpies by 0.08 eV per atom and volumes by 1.9% on average. Its competing phases and elements may have used any of our builds. Put on one zero, their energies agreed within 0.13 meV per atom in nine of ten, but about one magnetic run in fifty ended in another state."}, "notes": ["The hull is built from a list of measured and predicted phases of these elements, in the same method. Most of those were relaxed by a learned potential and then loosely by DFT, which in a few left the potential's cell as it was.", "The formation energy is relative to hcp Cd and solid Br₂.", "The gap of a halide in r²SCAN+rVV10 is typically 25 to 35% too narrow, by our tests."], "values": {"formation_energy_eV_per_atom": -0.723, "energy_above_hull_meV_per_atom": 63, "cohesive_energy_eV_per_atom": 2.13, "band_gap_eV": 2.51, "gap_is_direct": false, "least_direct_gap_eV": 2.61, "density_g_per_cm3": 5.47, "volume_Å3_per_atom": 29.22, "magnetic_order": "none", "dimensions_of_bonding": 2, "is_polar": false, "nearest_neighbours_Å": {"Cd–Cd": 2.64, "Cd–Br": 2.79}, "neighbours": {"Cd": "1 Cd at 2.64 Å and 3 Br (1 at 2.79 and 2 at 2.82 Å) [CdBr₃, with angles of 85 and 91°]", "Br": "3 Cd (1 at 2.79 and 2 at 2.82 Å)"}, "lowest_mixture_of_other_formulas": [{"formula": "CdBr2", "space_group": "P6_3mc", "share_of_atoms": 0.75, "formation_energy_eV_per_atom": -1.048, "structure_is_from": "the Materials Project"}, {"formula": "Cd", "share_of_atoms": 0.25}], "energy_above_that_mixture_meV_per_atom": 63}, "structure": {"cell": {"a": 12.391, "b": 4.026, "c": 5.086, "beta": 112.9}, "sites": [["Cd", "4i", 0.1001, 0, 0.4657], ["Br", "4i", 0.336, 0, 0.8338]], "relaxed_in": "r²SCAN+rVV10", "before_relaxation": {"source": "a calculated one from the Alexandria database", "space_group": "P-1", "cell": {"a": 4.14, "b": 5.804, "c": 6.496, "alpha": 69.93, "beta": 71.7, "gamma": 88.84}, "sites": [["Cd", "2i", 0.1034, 0.4539, 0.302], ["Br", "2i", 0.3222, 0.7972, 0.838]]}}, "notes_on_the_results": {"notes": ["DFT reaches this structure both by itself and after a learned potential has taken the relaxation's first steps. No distortion of lower symmetry was looked for, except any that an order of spins or orbitals brings, so the crystal may be unstable against one.", "The crystal's relaxation began in space group P-1 with 4 atoms in the primitive cell, and ended within 0.03 Å of the higher symmetry of space group C2/m.", "Through its 3 Br, Cd shares edges with 2 Cd, and corners with 2 Cd (Cd–Br–Cd 91°).", "The strongest bonds, judged by their lengths, form layers, and the shortest contact between those is Br–Br at 3.75 Å.", "Another structure of this formula, one built by analogy with a form of HgBr, in space group I4/mmm, lies 8 meV per atom above the crystal.", "No moments survive from a start with parallel spins.", "The band gap is indirect, from a point near k = (1.02, 0.2, −0.48) to a point near k = (0.8, 0, −0.05). The least direct gap lies at the zone-boundary point k = (1, 0, 0). Here k is in the reciprocal axes of the conventional cell."]}, "run_times": {"relaxation_and_ground_state": ["The learned potential PET-MAD, first guess at the structure, which DFT may not use (4 atoms): 13 s on 4 vCPUs (Intel Xeon).", "r²SCAN+rVV10 single point, 2 runs (4 atoms, spin-polarised): 7 s (84 k-points) and 8 s (80 k-points) on 4 vCPUs (Intel Xeon).", "r²SCAN+rVV10 relaxation, 4 runs (4 atoms): from 6 s (84 k-points, 2 steps) to 13 s (84 k-points, 9 steps) on 4 vCPUs (Intel Xeon), summing to 34 s.", "r²SCAN+rVV10 relaxation (4 atoms, 330 k-points, 5 steps): 9 s on 16 vCPUs (Intel Xeon).", "r²SCAN+rVV10 single point with band energies (4 atoms, 84 k-points, bands at 296 k-points): 5 s on 16 vCPUs (Intel Xeon).", "r²SCAN+rVV10 single point with band energies, 2 runs (4 atoms, 84 k-points): 8 s (bands at 45 k-points) and 12 s (bands at 112 k-points) on 4 vCPUs (Intel Xeon).", "Together these used 9.2 vCPU-minutes."]}}